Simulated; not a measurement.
{"formula": "CsBiS2", "space_group": "R-3m", "property": "refractive index and optical absorption", "method": {"name": "r²SCAN+rVV10 by independent particles, moved to HSE06's gap, without excitons, local fields, phonons or spin–orbit coupling", "program": "dft", "known_error": "In our tests on 54 crystals with direct gaps over 1.2 eV, it missed the refractive index measured below the gap by 3% on average, while Abbe numbers were about a quarter too high, and absorption near the edge was often only half the measured."}, "notes": ["If p, d or f levels of Bi form a band edge, spin–orbit coupling mixes them, which can brighten a weak or forbidden transition, though not one that parity forbids, and can shrink the spread between polarisations.", "The onsets share the error of HSE06's gap. In our tests on 56 compounds of Tl, Pb or Bi, HSE06 without spin–orbit coupling missed the measured gap by 0.5 eV on average, and was usually too wide.", "Coordinates of k are in the reciprocal axes of the conventional cell.", "The remaining notes are on the crystal's structure and ground state.", "Without spin–orbit coupling, the gap in r²SCAN+rVV10 of a compound of Pb, Bi or Po can be far wider than the real one, as it is in PbTe and Bi₂Te₃.", "With spin–orbit coupling a gap in r²SCAN+rVV10 is usually too narrow, so it needn't be nearer the real one than the gap without."], "caution": "Some of these results are doubtful; see the notes after them.", "structure": {"cell": {"a": 4.153, "c": 24.18}, "sites": [["Cs", "3a", 0, 0, 0], ["Bi", "3b", 0, 0, 0.5], ["S", "6c", 0, 0, 0.2307]], "relaxed_in": "r²SCAN+rVV10", "starting_structure": "a calculated one from the Alexandria database"}, "values": {"refractive_index_at_long_wavelengths": 2.71, "electronic_permittivity": 7.36, "refractive_index_at_589_nm": 3.01, "refractive_index_at_589_nm_by_polarisation": {"across c": 3.1, "along c": 2.8}, "birefringence_at_long_wavelengths": 0.203, "birefringence_at_589_nm": 0.305, "abbe_number": null, "onset_of_direct_absorption_at_1_per_μm_eV": 2.68, "onset_above_band_gap_eV": 0.72, "onset_of_direct_absorption_at_10_per_μm_eV": 3.01, "direct_absorption_at_589_nm_per_μm": 0, "efficiency_of_an_ideal_solar_cell_0.5_μm_thick_by_direct_absorption_percent": 7.8}, "ground_state": {"method": "r²SCAN+rVV10", "program": "dft", "energy_above_hull_meV_per_atom": 0, "magnetic_order": "none"}, "notes_on_the_results": {"notes": ["Every transition is moved up by 0.40 eV, which makes the least direct gap 2.37 eV, as in HSE06. The band gap in HSE06 is 1.96 eV, and without phonons nothing is absorbed between the two.", "The transition across r²SCAN+rVV10's least direct gap, at the zone-boundary point k = (0, 0, 1.5), is weak: its Kane energy 2|p|²/m is 0.38 eV, as a mean over polarisations (0.00 across c and 1.1 along c). The first transition at that point whose mean Kane energy is 1 eV or more lies 0.48 eV higher.", "Direct absorption that is under 1 per μm, but can still matter in a thick piece, begins at the least direct gap of 2.37 eV.", "Some polarisation reaches 1 per μm at 2.48 eV, and at 2.77 eV all of them do, a spread of 0.29 eV. By axis, it is first reached at 2.77 eV across c and 2.48 eV along c.", "Up to 9 eV, the mean ε₂, smoothed by 0.1 eV, has peaks of 16 at 4.5 eV and 2.1 at 7.7 eV.", "The mean index rises by 0.3130 from 656 to 486 nm, for an Abbe number of 6.4, which doesn't count, since the crystal absorbs at or near those wavelengths.", "Sunlight (AM1.5G) offers 15.5 mA/cm² above the band gap of 1.96 eV, of which a film 500 nm thick on a mirror, with no reflection at its front, absorbs 5.2 by direct transitions. With only the radiative loss of a perfect absorber with that gap, a film's efficiency would be 7.8%. With so indirect a gap a real film also absorbs with a phonon's help, as silicon does, and could be far more efficient.", "Spin–orbit coupling, which is left out, narrows the least direct gap by 0.56 eV, and may move the onsets by as much. The absorption at 589 nm could then be much stronger. A solar cell's efficiency could be far from this one.", "The remaining notes are on the crystal's structure and ground state.", "An estimate puts this formula's other structure higher. It rests on a stored DFT result in the DFT code's r²SCAN, shifted by a fit to the scale of the DFT code's r²SCAN+rVV10. Only the shift depends on a structure that a learned potential relaxed."]}, "run_times": {"this_property": ["HSE06 single point with band energies (4 atoms, 100 k-points, bands at 4 k-points): 14 s on 16 vCPUs (Intel Xeon).", "r²SCAN+rVV10 single point with independent-particle optics (4 atoms, 196 k-points, 40 bands, k·p interpolation between the k-points): 24 s on 4 vCPUs (Intel Xeon).", "r²SCAN+rVV10 single point with independent-particle optics (4 atoms, 196 k-points, 1 k-point for the optics, 9 empty bands): 13 s on 4 vCPUs (Intel Xeon).", "Together these used 6.2 vCPU-minutes."]}}